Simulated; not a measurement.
{"film": "amorphous In–Al oxide (In:Al = 2:1)", "defect": "one added H", "series": "Added H atoms in amorphous In–Al oxide (In:Al = 2:1), from site to site", "method": "Plane-wave PAW DFT in our DFT code, at the one k-point (¼, ¼, ¼) and at the film's own fixed lattice. r²SCAN found the structures, with the middle of a smooth cutoff at 330 eV in the searches and then at 540 eV. HSE06, DD-PBE0 and HISS are single points at those structures, at 510 eV. DD-PBE0 has 1/ε∞ = 0.284 of exact exchange, by the film's calculated ε∞, and HISS is a double range-separated hybrid. An even number of electrons was relaxed without spin, and then tested for a lower magnetic state in r²SCAN, but in the hybrids only at saddles with a narrow gap. \"HSE06, relaxed\" is no single point, but has each structure converged again in HSE06. At each charge DFT relaxed starting structures about the site, and for a full shell that stayed there a learned potential proposed more. The lowest form at the site was taken, which needn't be the lowest in the cell. Where hops were searched, it then settled, step by step, into any lower minimum that it reaches with its electrons kept, either over less than 0.2 eV or, if that minimum is no hop away, by a way no higher than its lowest hop. Values are for the settled form unless they say otherwise. H was searched throughout one sphere, of radius 3.5 Å about an O, so its forms lie at different places. At +1 it's a hydroxyl. At −1 it was searched as H⁻ on metal, and separately as a hydroxyl beside two electrons that metals trap within 4.2 Å of the H, and a level takes the lower of those in each method unless it says otherwise. That second search mostly began by drawing two metals together as the O between them made way, or by making room for a lone pair on any Sn, Sb or Ge. It had no learned potential, hops or settling, so how fast its form arises is unknown, and charge 0 wasn't started from it. A formation energy has the Fermi level at the conduction edge, counts O from ½O₂ and H from ½H₂ at rest, and has Kumagai and Oba's correction for a charge's images. A level (q/q′) is the Fermi level at which those charges tie. Levels are counted from the same method's conduction edge in the perfect cell, with its atoms at rest, so a negative one is in the gap and a positive one in the band. That edge is at Γ, from a 2×2×2 mesh. Electrons that spread over more than a quarter of the atoms are the band's, and give no value. Atoms' shares and charges, lengths and harmonic wavenumbers are r²SCAN's. A free energy adds the ideal gas and three modes for each atom that comes or goes, and no other change in the film's vibrations or edges. To see whether the glass itself had relaxed, each full shell's form was undone, with any missing O put back in the best of up to 25 holes. A form one hop away wasn't, and may include such a gain. It's the end of one of the lowest few hops, and others may end lower. A metal counts as bonded to O and to H within 2.65 and 2.45 Å for In and 2.35 and 2.2 Å for Al. A bond to O is broken or made if it passes that by 0.15 Å on both sides. Coordinates are in Å from the O, the vacant site, the H or the middle of two H.", "film's_making": "The film is modelled by 6 cubic and periodic cells of 150 atoms, with no surface and no hydrogen of their own. They're fully oxidised (In at +3, Al at +3), so no cation dopes them, and they have no carriers. A learned potential cooled each from a melt, at 30 K/ps from 1,900 to 700 K, at no pressure. Its cations began mixed at random, and cells so small can't show whether they would separate. r²SCAN relaxed the cells to zero pressure, though a cube keeps a shear stress, mostly of 1 to 2 GPa, and aged them: it put a vacancy (neutral, and +2) or a proton at each O, or a hydride beside each metal atom, relaxed, undid that and relaxed again, and kept forms that were over 0.04 eV lower with no O–O or metal–metal bond. A wider search can still find lower ones. A sputtered or ALD film isn't made so, and its structure may differ.", "known_errors": "A random sample of defects was repeated, across some tens of amorphous oxides of In or Sn with various other cations. At the same structures, 34 r²SCAN levels differed in VASP by 0.03 eV, and 70 formation energies by 0.05 (root mean squares; 2 and 4% of the gap). From each method's conduction edge, 136 levels lay on average 0.53 eV higher in r²SCAN than in the RPA with G₀W₀'s edge, and 0.38 higher in HSE06 (20 and 14% of G₀W₀'s gap). DD-PBE0's and HISS's differed from the RPA's by 2 and 4% of it (root mean squares), though their gaps are 19 and 23% wider. None of those was a one-electron level, or that of a hydroxyl's own search. At 16 sites in ten oxides with other cations than In, Ga and Zn, about 50% more starts were added to r²SCAN's search for a hydroxyl at −1. Fourteen kept their energy within 0.05 eV. One came out 0.09 eV higher, and one 0.74 lower, which lowers its level by about a third of r²SCAN's gap. The following tests are of the same methods in amorphous In–Ga–Zn oxides. At 34 sites r²SCAN's search was repeated with twice the effort and another seed. Of their 60 forms, 49 kept their energy within 0.05 eV. Seven came out lower, by up to 0.4 eV (about 30% of r²SCAN's gap), and four higher, by up to 0.75. Forms in five compositions were relaxed again in cells eight times as large, in r²SCAN at the lower cutoff and with no new search. Some bare vacancies then gave their electrons to the band, and fell by 0.4 to 1.5 eV (30% of r²SCAN's gap or more), so the small cell can hold forms that a film wouldn't. They were all three neutral ones whose filled level lay within 0.3 eV of the conduction edge, three of 13 from there to 0.7, and seven of nine at +1 within 0.6, but none of 13 deeper forms. With electrons kept at the defect, 39 levels moved by 0.05 eV (root mean square; 4% of that gap), and 81 formation energies by 0.06, but 20 others, in which more than five atoms move over 0.5 Å, by 0.18 (15%). Those tests were made before the hydroxyl was searched at −1. With about twice the starts its energy stayed within 0.05 eV at 17 of 24 sites, fell at six, by up to 0.3 eV (about 25% of r²SCAN's gap), and rose at one, by 0.4. A site then also starts from the whole cell's other minima, which lowered about one in eight, by a median of 0.3 eV and up to 1.2. Others may be missed by as much. In cells eight times as large, 20 forms with two electrons trapped beside one H were relaxed again too. Five of the nine whose filled level lay over r²SCAN's conduction edge or within 0.3 eV of it gave them to the band, but none of 11 deeper ones. With their electrons kept, their levels moved by 0.05 eV (root mean square; 3% of r²SCAN's gap). With the hydroxyl, 13 r²SCAN levels differed in VASP by 0.02 eV (2% of the gap), and 11 lay on average 0.57 eV over the RPA's, HSE06's 0.36 over, DD-PBE0's 0.04 under and HISS's 0.06 over (19, 12, 1 and 2% of G₀W₀'s gap). The correction for images puts its whole charge at the H, which by a model of two point charges lowers its level by about 0.02 eV.", "lab_check": "Nothing that this method gives for defects in this film has been checked against measurements. Against six measured amorphous oxides with Sn or Mg, HSE06's gaps were on average 31% too narrow, and HISS's and DD-PBE0's 12 and 15% off (root mean squares). What follows is of the same method in oxides of In, Ga and Zn alone. We found no measured thermodynamic level or formation energy of this defect in an amorphous film, so those and their trends with composition are unchecked. r²SCAN and HSE06 make H a shallow donor in crystalline ZnO, In₂O₃ and β-Ga₂O₃, as H or muonium is observed to be, while DD-PBE0 and HISS put its (+1/−1) level 0.3 eV under β-Ga₂O₃'s conduction edge. In dense amorphous InGaZnO₄ each method makes the lowest H⁺ stabler than the lowest H⁻ up to the conduction edge, in all eight cells, and in HSE06 no neutral atom was stable at any of 58 sites, as measured carriers and muons imply. A hydroxyl beside two trapped electrons, which was searched after that check, is stabler than the cell's lowest H⁺ at the edge in one of them in DD-PBE0 and HISS, and in none in r²SCAN or HSE06. With no bar set, H⁻'s filled level there (at the 50 or so sites where it stood out from the valence band) was on average 27% shallower in HSE06 than a measured state that grows with H but may be OH's, and 3 to 6% deeper in HISS and DD-PBE0. Five of hydrogen's harmonic wavenumbers in crystalline ZnO and In₂O₃ were 5.3% from measured ones in r²SCAN (root mean square, with the stretches' anharmonicity taken out), which just misses our bar of 5%. HSE06's gap of amorphous InGaZnO₄ is 21% under measured ones, and DD-PBE0's and HISS's are 8 to 9% over.", "cell": {"atoms": "In40 Al20 O90", "side_Å": 12.43, "film's_density_g/cm³": 5.73}, "site": "cell 3, site 121, an O that was chosen at random, apart from its cell's others", "cell's_gap_eV": {"r²SCAN": 1.65, "HSE06": 2.64, "DD-PBE0": 3.66, "HISS": 3.54, "HSE06, relaxed": 2.7}, "calculated_static_permittivity_in_the_correction": 13.7, "charges": [{"charge": "+1", "starting_structures": "50, of which 10 went to another place or bonding", "hydrogen_is": "a hydroxyl", "hydrogen": [{"nearest_O_Å": 0.975, "next_O_Å": 2.54, "between_those_O_Å": 3.46, "nearest_O's_metals": "In at 2.25 Å (6 O), In at 2.29 Å (5 O), In at 2.41 Å (6 O)", "Bader_charge_e": 0.58}], "from_the_chosen_site_Å": 4.43, "film's_change": {"furthest_move": "O by 0.44 Å"}, "atoms_within_3.5_Å_xyz": "H 0.00 0.00 0.00; O -0.81 -0.44 -0.32; In -0.38 -2.42 0.65; O 2.19 1.28 -0.18; O 0.69 -1.37 2.12; In -2.46 0.79 0.68; In -0.57 0.30 -2.60; O 1.46 -2.19 -0.73; O -1.17 0.91 2.31; O 1.36 -0.46 -2.53; In 2.89 -0.57 -0.86; O -2.23 2.01 -1.00; Al -0.27 -0.37 3.15; O 0.67 2.00 -2.66", "H's_wavenumbers_cm⁻¹": [3616, 930, 806], "formation_energy_eV": {"r²SCAN": -0.74, "HSE06": -0.63, "DD-PBE0": -0.22, "HISS": -0.35, "HSE06, relaxed": -0.59}, "of_which_the_images'_correction_in_r²SCAN_eV": 0.12, "to_add_for_a_free_energy_eV": {"for its H, against 0.05 bar of H₂": {"100 °C": 0.45, "250 °C": 0.57}}}, {"charge": "0", "searched_without": "any start from the hydroxyl beside trapped electrons, which with one electron may be a form too, and the lowest", "starting_structures": "2, of which 2 gave electrons to the conduction band", "no_form": "r²SCAN found none here, and the hybrids weren't tried."}, {"charge": "−1", "searched_as": "H⁻ on metal", "starting_structures": "45, of which 6 went to another place or bonding and 4 gave electrons to the conduction band", "hydrogen_is": "H on metal", "hydrogen": [{"nearest_O_Å": 2.303, "its_metals": "In at 1.76 Å (5 O), In at 2.12 Å (5 O)", "Bader_charge_e": -0.4}], "from_the_chosen_site_Å": 2.81, "film's_change": {"furthest_move": "O by 0.38 Å"}, "atoms_within_3.5_Å_xyz": "H 0.00 0.00 0.00; In 0.39 -1.65 -0.50; In 0.75 1.93 0.42; O -0.87 1.29 1.70; O 1.89 -0.55 -1.83; O 2.54 0.91 0.33; O -1.03 -1.14 -2.35; O 0.24 2.18 -1.81; O -1.19 -2.65 0.46; O 0.99 -1.38 2.52; In 0.46 0.25 -3.15; O -3.33 -0.09 0.01; In 0.35 0.54 3.31", "H's_wavenumbers_cm⁻¹": [1680, 714, 566], "highest_filled_Kohn–Sham_level_with_over_8%_on_H,_where_near_or_over_the_valence_edge_eV": {"r²SCAN": -1.27, "HSE06": -2.09, "DD-PBE0": -3.07, "HISS": -2.85, "HSE06, relaxed": -2.12}, "formation_energy_eV": {"r²SCAN": 0.83, "HSE06": 0.69, "DD-PBE0": 0.24, "HISS": 0.29, "HSE06, relaxed": 0.65}, "of_which_the_images'_correction_in_r²SCAN_eV": 0.12, "to_add_for_a_free_energy_eV": {"for its H, against 0.05 bar of H₂": {"100 °C": 0.3, "250 °C": 0.41}}}, {"charge": "−1", "searched_as": "a hydroxyl beside two trapped electrons", "starting_structures": "79, of which 37 gave electrons to the conduction band, 9 went to another place or bonding and 2 trapped their charge elsewhere in the film", "hydrogen_is": "a hydroxyl", "hydrogen": [{"nearest_O_Å": 0.972, "next_O_Å": 2.24, "between_those_O_Å": 3.16, "nearest_O's_metals": "In at 2.16 Å (5 O), In at 2.18 Å (6 O)", "Bader_charge_e": 0.56}], "trapped_electrons": {"of_the_highest_filled_level": "In with 5 O has 28% (and gains 0.81 e)"}, "from_the_chosen_site_Å": 3.02, "film's_change": {"furthest_move": "O by 1.42 Å", "move_over_0.5_Å": "1 O", "bonds_broken": "2 In–O", "bonds_made": "1 In–O"}, "atoms_within_3.5_Å_xyz": "H 0.00 0.00 0.00; O 0.94 -0.12 0.19; O -2.15 -0.56 -0.28; In -1.61 1.47 1.33; In 1.53 -2.02 -0.72; In 2.07 1.71 0.02; O 0.14 -1.49 -2.52; In -1.78 -2.08 1.10; O -0.05 -2.96 0.23; O 1.43 1.89 -2.09; O -0.68 3.19 -0.19; In -1.98 -1.28 -2.29; In 1.48 0.09 3.10", "H's_wavenumbers_cm⁻¹": [3592, 916, 573], "trapped_electrons'_Kohn–Sham_level_eV": {"r²SCAN": 0.1, "HSE06": -0.24, "DD-PBE0": -1.04, "HISS": -0.47, "HSE06, relaxed": -0.55}, "formation_energy_eV": {"r²SCAN": 0.73, "HSE06": 0.47, "DD-PBE0": 0.07, "HISS": 0.27, "HSE06, relaxed": 0.38}, "of_which_the_images'_correction_in_r²SCAN_eV": 0.09, "to_add_for_a_free_energy_eV": {"for its H, against 0.05 bar of H₂": {"100 °C": 0.43}}, "relaxed_at_+1,_in_r²SCAN_at_the_lower_cutoff": {"over_the_form_given_at_+1_eV": 0.83, "film's_furthest_atom_from_its_first_place_Å": 1.24}}], "level_(+1/−1)_from_the_conduction_edge_eV": {"r²SCAN": 0.73, "HSE06": 0.55, "DD-PBE0": 0.14, "HISS": 0.31, "HSE06, relaxed": 0.49}, "that_level_with_each_form_at_−1_eV": {"searched as H⁻ on metal": {"r²SCAN": 0.78, "HSE06": 0.66, "DD-PBE0": 0.23, "HISS": 0.32, "HSE06, relaxed": 0.62}, "searched as a hydroxyl beside two trapped electrons": {"r²SCAN": 0.73, "HSE06": 0.55, "DD-PBE0": 0.14, "HISS": 0.31, "HSE06, relaxed": 0.49}}, "stable_charge_at_the_conduction_edge,_before_any_hop": {"r²SCAN": "+1", "HSE06": "+1", "DD-PBE0": "+1", "HISS": "+1", "HSE06, relaxed": "+1"}, "those_methods_agree_on_it": true, "notes": ["At charge +1, it settled outside the places or the bonding that were searched, and the values are for where it went.", "In the second form at −1, in r²SCAN and HSE06, the highest filled level lies over the conduction edge or within 0.3 eV of it, so in a larger cell the band may take its electrons."], "note_on_the_runs": "A run of rough relaxations has up to four, with the time of all and the steps of the longest.", "run_times": ["rough r²SCAN relaxations of a search, in our DFT code, 54 runs (150 to 151 atoms): 43 to 1,493 s each on 4 vCPUs (AMD EPYC, Intel Xeon).", "relaxations with a learned potential, and not DFT, 2 runs (151 atoms): 4 to 7 s each on one shared H100.", "r²SCAN relaxation and single point, in our DFT code, 4 runs (150 to 151 atoms): 110 to 189 s each on 8 vCPUs (AMD EPYC).", "single points in HSE06, DD-PBE0, HISS, with the search for lower states, in our DFT code, 4 runs (150 to 151 atoms): 503 to 1,420 s each on 16 vCPUs (AMD EPYC, Intel Xeon).", "HSE06 relaxation and single point, in our DFT code, 4 runs (150 to 151 atoms): 293 to 869 s each on 16 vCPUs (AMD EPYC, Intel Xeon).", "r²SCAN force constants by finite differences, in our DFT code, 3 runs (151 atoms): 120 to 821 s each on 8 vCPUs (AMD EPYC, Intel Xeon).", "the molecule H₂ in each method, in our DFT code (2 atoms): 43 s on one H200.", "single points in r²SCAN, HSE06, DD-PBE0, HISS, with the search for lower states, in our DFT code (150 atoms): 4,718 s on 32 vCPUs (Intel Xeon).", "single points in HSE06, with the search for lower states, in our DFT code (150 atoms): 31 s on one H100."]}